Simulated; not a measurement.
{"formula": "Ga6SnTe10", "space_group": "C2", "property": "Mössbauer parameters", "of": {"nucleus": "119Sn"}, "method": {"name": "r²SCAN+rVV10", "program": "dft", "known_error": "In our tests its isomer shifts missed 27 measured ones by 0.12 mm/s on average, and its splittings were typically a quarter off, and too large for tin(II)."}, "notes": ["The parameters are for atoms at rest. Velocities are for the γ ray of 23.87 keV. The splitting has the sign of eQVzz, for the excited level's tabulated quadrupole moment Q of −132 mb (Stone, IAEA, INDC(NDS)-0833, 2021).", "The isomer shift is against CaSnO₃ or SnO₂, from the density at the nucleus by a straight line that is fitted to the measured shifts of 27 sites. How well it ranks similar crystals hasn't been tested.", "Spin–orbit coupling is left out, which can move the gradients at and beside Sn and Te. In our tests it moved some heavy elements' by next to nothing, and Bi's in Bi₂Se₃ by over half.", "The remaining notes are on the crystal's structure and ground state.", "Without spin–orbit coupling, a narrow gap in r²SCAN+rVV10 of a compound of Sb, Te, Hg or Tl can be too wide as well as too narrow.", "With spin–orbit coupling a gap in r²SCAN+rVV10 is usually too narrow, so it needn't be nearer the real one than the gap without."], "caution": "The crystal's structure or ground state is in some doubt; see the notes after the results.", "values": {"sites": {"Sn": {"isomer_shift_mm_per_s": 3.69, "quadrupole_splitting_mm_per_s": -0.25, "Vzz_1e21_V_per_m2": 2.98, "asymmetry": 0.22, "Vzz_axis": "at 72° to its shortest bond (to Te)"}}}, "structure": {"cell": {"a": 14.522, "b": 14.501, "c": 10.249, "beta": 89.99}, "sites": [["Ga", "4c", 0.0413, 0, 0.3364], ["Ga", "4c", 0.0446, 0.5177, 0.8294], ["Ga", "4c", 0.1414, 0.1982, 0.5748], ["Ga", "4c", 0.2091, 0.5834, 0.1195], ["Ga", "4c", 0.2198, 0.8664, 0.1631], ["Ga", "4c", 0.2467, 0.6287, 0.7458], ["Sn", "4c", 0.1371, 0.3456, 0.2473], ["Te", "2a", 0, 0.3917, 0], ["Te", "2b", 0, 0.3002, 0.5], ["Te", "4c", 0.0597, 0.8321, 0.2608], ["Te", "4c", 0.087, 0.1237, 0.1643], ["Te", "4c", 0.098, 0.5535, 0.3188], ["Te", "4c", 0.1209, 0.6687, 0.9289], ["Te", "4c", 0.1288, 0.018, 0.5684], ["Te", "4c", 0.1698, 0.2184, 0.8311], ["Te", "4c", 0.1796, 0.466, 0.6713], ["Te", "4c", 0.2011, 0.9286, 0.9208], ["Te", "4c", 0.2174, 0.7541, 0.5663]], "relaxed_in": "r²SCAN+rVV10", "starting_structure": "a calculated one from the Materials Project"}, "ground_state": {"method": "r²SCAN+rVV10", "program": "dft", "energy_above_hull_meV_per_atom": 0, "magnetic_order": "none"}, "notes_on_the_results": {"notes": ["By Löwdin's projections, Sn's valence shell holds 1.92 s and 1.85 p electrons, of which the p orbital along the axis of Vzz holds 0.61 electrons, and the two across it 0.62 each on average. These counts move charge from anions to cations, so they compare only between sites with like neighbours, and to about 0.03 electron. In our tests an imbalance of under 0.2 electron followed the gradient poorly. In a few test crystals an s electron was worth about +3.6 mm/s of shift, and a p electron −0.4.", "The remaining notes are on the crystal's structure and ground state.", "The ground state's band edges weren't searched for again with spin–orbit coupling, so its gap with that may be too wide."]}, "run_times": {"this_property": ["r²SCAN+rVV10 single point with electric field gradients (34 atoms, 36 k-points): 2.0 min on 16 vCPUs (Intel Xeon).", "r²SCAN+rVV10 single point (34 atoms, 36 k-points): 73 s on 16 vCPUs (AMD EPYC).", "Together these used 51 vCPU-minutes."]}}